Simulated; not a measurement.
{"material": "amorphous SiO₂/largely crystalline HfO₂ with an oxide layer of 75% Tm and 25% In", "family": "dipole layers between amorphous silica and largely crystalline hafnia", "design": {"dopant": "Tm", "codopant": "In", "share": 25}, "added_cations_1e14_per_cm2": {"In": 1.81, "Tm": 5.44}, "method": "Learned potentials made this structure. NEP89 quenched the two films, and PET-MAD relaxed them, and then, with every mass set to 25 u, melted the middle of the stack at 5000 K, held it at 3200 K for 4.5 ps, cooled it to 1400 K in 9 ps and then to 100 K, and relaxed it. r²SCAN in our DFT code at 500 eV (PAW, Γ point, dipole correction) then relaxed it for up to 12 steps, towards 0.12 eV/Å. Atoms tagged 0 stayed where the potentials put them, and those tagged 2 moved as one body. The undoped stacks' and crystalline oxides' values were calculated beforehand in our DFT code, with the same PAW files. A threshold shift is the vacuum step of a blank, which is the same stack with a layer of HfO₂, less this stack's. The learned potential is poor for open 4f shells, so it melted Lu in place of Tm, and only the DFT relaxation tells the two apart. There Tm is trivalent, with its 4f electrons held in the core, so their levels are left out of the gap.", "check_against_measurements": "This method missed its check: for six elements, differences between mean shifts were 0.32 V off, where 0.25 was allowed and predicting no change gives 0.44. That supports a large change's direction, and not its size. The other quantities are unchecked. No measured shift was compared for In. No measured shift was compared for Tm.", "limits": "There is no silicon channel, gate metal or fixed charge, and the layer was put at the interface by hand. The potentials have no explicit long-range electrostatics. PET-MAD's energies favour large dipoles more than r²SCAN's do, so it probably exaggerates differences between layers. The slab's free faces can set its gap. The melt's height is fixed by an assumed volume for each oxide, which the added thickness mostly repeats.", "note": "This is one small glass. Its step scatters from glass to glass by 0.6 to 1.2 V, depending on the layer, so only the mean of many is a prediction. A state's shares are as our DFT code divides it among the atoms, and another division would give other shares.", "caution": "Some of these results are doubtful; see the notes after them.", "zero_of_the_shifts": "The blank only adds HfO₂ to HfO₂, which should shift nothing, yet its vacuum step lies 0.26 ± 0.05 V from that of the stack with no layer, for an unknown cause. So the zero of these shifts is unsure by about that much, and those from the blank were mostly more negative than the measured ones. This layer's mean shift is negative from the blank and positive from the stack with no layer, so the calculation doesn't show which way it moves a threshold.", "threshold_shift_of_all_cells_V": {"mean": -0.171, "standard_error": 0.075, "cells": 128, "mean_from_the_stack_with_no_layer": 0.094}, "r2SCAN": {"vacuum_step_hafnia_less_silica_eV": -1.623, "slab_gap_eV": 3.363, "highest_filled_state_shares": {"Si": 0.02, "O": 0.96, "Hf": 0.0, "In": 0.01, "Tm": 0.01}, "lowest_empty_state_shares": {"Si": 0.05, "O": 0.5, "Hf": 0.06, "In": 0.36, "Tm": 0.03}, "threshold_shift_V": -0.398, "largest_force_left_eV_per_angstrom": 0.114, "dopants": {"In": {"effective_coordination_number": 4.39, "oxygen_bond_angstrom": 2.126, "share_of_its_oxygens_on_Si": 0.33, "share_of_its_oxygens_on_Hf": 0.67}, "Tm": {"effective_coordination_number": 4.98, "oxygen_bond_angstrom": 2.221, "share_of_its_oxygens_on_Si": 0.39, "share_of_its_oxygens_on_Hf": 0.86}}, "Si_O_Si_bridges": 39, "oxygens_on_one_Si": 18, "O_O_bonds": 0}, "structure_from_the_learned_potentials": {"cell_angstrom": [10.5, 10.5, 29.0], "elements": "Si O O Si O O Si O O O O O O O O O O O Si Si O Si O O O O Si Si O O Si O O Si Si O Si O Si Si O O O O Si Si O O O O O O O Si Si O O O Si Si Si O O Si O O O Si O O O Si O Hf Hf O Hf O O O Hf O O Hf O O O O O O Hf Hf Hf O O O O Hf O Hf Hf O O Hf Hf O O Hf O Hf Hf O Hf O Hf O Hf O O O O O Hf O O Hf O O O Hf O O O O O O O O O O O Hf O Hf O In O O O O O Tm Tm O O Tm Tm In Tm O Tm O O O", "tags": "11011001011100100110111101100100010001010000011110010010001101101000101011122212211221222112121122221112122112222112111122112212112121122122111211111111111111111111", "positions_angstrom": [[5.139, 9.817, 10.948], [3.842, 6.658, 9.741], [6.627, 9.704, 5.376], [10.217, 3.07, 12.248], [5.52, 5.726, 11.493], [6.718, 4.893, 7.57], [4.509, 2.993, 8.283], [5.889, 2.895, 9.092], [7.6, 8.615, 7.668], [2.303, 3.258, 18.47], [6.53, 7.384, 9.68], [8.023, 5.488, 12.64], [5.556, 5.339, 5.233], [1.045, 4.351, 5.894], [3.931, 9.803, 9.837], [8.348, 3.036, 8.233], [1.243, 9.675, 5.507], [7.443, 4.494, 10.284], [1.206, 1.68, 14.43], [0.204, 8.68, 6.284], [2.112, 7.103, 11.737], [7.952, 8.131, 15.765], [2.212, 9.667, 12.603], [10.432, 8.167, 12.714], [4.457, 6.346, 7.352], [10.229, 0.69, 9.041], [5.211, 7.02, 10.596], [7.862, 9.688, 6.453], [9.864, 2.401, 6.196], [8.076, 1.626, 15.751], [4.021, 10.445, 8.393], [7.293, 3.114, 5.785], [2.915, 6.08, 5.26], [0.519, 2.054, 9.479], [3.371, 5.82, 8.415], [4.822, 3.277, 6.704], [7.117, 3.914, 8.814], [10.168, 2.825, 10.636], [1.555, 5.878, 6.149], [6.854, 4.818, 11.803], [3.652, 4.265, 8.833], [3.831, 10.454, 5.272], [1.917, 5.953, 7.73], [3.85, 1.557, 8.482], [6.113, 4.17, 6.231], [1.258, 8.465, 11.875], [6.518, 9.93, 10.057], [7.185, 7.059, 16.778], [5.027, 8.32, 11.572], [1.891, 1.73, 6.125], [5.171, 9.845, 7.411], [1.857, 1.496, 10.178], [8.015, 0.734, 6.942], [0.844, 2.901, 6.63], [6.165, 5.882, 16.319], [9.223, 9.119, 5.775], [2.683, 10.059, 7.557], [0.941, 3.118, 8.243], [10.333, 9.566, 9.307], [7.379, 8.73, 9.293], [2.395, 0.167, 6.07], [3.468, 5.242, 13.652], [8.879, 2.795, 13.084], [8.362, 2.306, 6.762], [0.91, 9.174, 10.434], [4.749, 7.971, 5.354], [0.517, 7.113, 5.892], [4.431, 6.442, 5.738], [8.902, 8.949, 9.813], [0.293, 8.938, 7.89], [0.336, 4.545, 12.512], [5.069, 9.499, 5.812], [5.528, 5.275, 17.768], [7.458, 3.057, 14.458], [0.714, 7.276, 16.85], [3.829, 9.119, 21.948], [4.947, 7.371, 22.236], [6.312, 0.368, 23.709], [0.803, 0.316, 15.217], [3.828, 5.624, 21.948], [4.944, 0.37, 22.234], [7.815, 4.095, 19.577], [6.089, 2.289, 17.819], [7.61, 9.113, 23.337], [3.829, 2.122, 21.946], [10.434, 7.419, 20.085], [9.08, 5.617, 21.948], [6.356, 2.114, 21.75], [8.754, 0.364, 23.759], [2.244, 7.947, 15.617], [6.308, 5.476, 19.68], [2.362, 9.118, 23.341], [9.469, 5.633, 19.6], [3.505, 3.872, 23.76], [6.862, 4.719, 15.47], [5.104, 3.748, 19.929], [8.754, 3.862, 23.758], [4.944, 3.873, 22.234], [8.759, 7.366, 23.765], [7.607, 2.113, 23.335], [6.866, 2.132, 19.639], [5.234, 0.534, 20.117], [3.689, 4.008, 16.013], [2.359, 2.12, 23.336], [2.74, 1.167, 11.852], [1.063, 3.87, 23.71], [9.081, 9.113, 21.948], [0.932, 9.26, 19.621], [7.814, 6.854, 19.508], [10.198, 7.365, 22.24], [10.194, 3.865, 22.235], [1.11, 9.109, 21.757], [7.609, 5.614, 23.337], [10.304, 0.376, 20.129], [3.898, 10.495, 18.759], [3.511, 7.372, 23.767], [4.224, 3.286, 17.798], [5.162, 7.215, 19.968], [4.82, 6.688, 15.87], [2.199, 0.574, 19.612], [6.358, 9.112, 21.753], [6.317, 7.366, 23.71], [6.101, 0.607, 16.266], [10.394, 3.871, 20.154], [6.313, 3.868, 23.708], [2.359, 5.621, 23.34], [0.926, 5.673, 15.464], [1.106, 2.114, 21.752], [10.248, 5.604, 17.814], [0.874, 2.141, 19.575], [6.357, 5.616, 21.752], [5.752, 2.049, 14.865], [1.107, 5.614, 21.754], [10.396, 2.13, 17.826], [2.83, 1.461, 14.082], [3.505, 0.372, 23.759], [9.078, 2.113, 21.944], [7.766, 9.632, 16.399], [1.068, 7.365, 23.716], [1.063, 0.37, 23.71], [5.39, 9.273, 18.037], [2.952, 5.911, 15.416], [0.777, 2.979, 15.201], [10.195, 0.364, 22.235], [4.848, 9.985, 15.335], [2.251, 5.108, 12.0], [3.95, 1.29, 17.279], [0.742, 1.833, 12.823], [2.475, 6.176, 17.52], [9.544, 7.649, 15.777], [3.144, 3.149, 11.983], [6.891, 9.032, 19.567], [4.17, 7.381, 18.026], [0.168, 9.114, 17.756], [4.695, 0.532, 11.902], [9.635, 0.454, 16.716], [9.335, 6.743, 13.643], [0.851, 3.978, 16.967], [2.894, 9.745, 14.692], [2.753, 8.748, 18.787], [4.285, 3.259, 13.831], [6.227, 3.618, 12.778], [7.608, 7.847, 14.247], [7.748, 0.462, 19.162]]}, "structure_after_r2SCAN": {"cell_angstrom": [10.5, 10.5, 29.0], "elements": "Si O O Si O O Si O O O O O O O O O O O Si Si O Si O O O O Si Si O O Si O O Si Si O Si O Si Si O O O O Si Si O O O O O O O Si Si O O O Si Si Si O O Si O O O Si O O O Si O Hf Hf O Hf O O O Hf O O Hf O O O O O O Hf Hf Hf O O O O Hf O Hf Hf O O Hf Hf O O Hf O Hf Hf O Hf O Hf O Hf O O O O O Hf O O Hf O O O Hf O O O O O O O O O O O Hf O Hf O In O O O O O Tm Tm O O Tm Tm In Tm O Tm O O O", "tags": "11011001011100100110111101100100010001010000011110010010001101101000101011122212211221222112121122221112122112222112111122112212112121122122111211111111111111111111", "positions_angstrom": [[5.233, 9.858, 10.937], [3.86, 6.602, 9.797], [6.627, 9.704, 5.376], [10.522, 3.284, 12.2], [5.678, 5.789, 11.473], [6.718, 4.893, 7.57], [4.509, 2.993, 8.283], [5.88, 2.919, 9.117], [7.6, 8.615, 7.668], [2.906, 3.546, 18.355], [6.547, 7.413, 9.628], [8.303, 5.778, 12.391], [5.556, 5.339, 5.233], [1.045, 4.351, 5.894], [3.99, 9.85, 9.858], [8.348, 3.036, 8.233], [1.243, 9.675, 5.507], [7.543, 4.544, 10.218], [1.576, 1.943, 14.395], [0.204, 8.68, 6.284], [2.3, 7.318, 11.87], [8.399, 8.335, 15.685], [2.382, 9.906, 12.518], [10.609, 8.438, 12.753], [4.457, 6.346, 7.352], [10.246, 0.709, 9.064], [5.28, 7.054, 10.587], [7.862, 9.688, 6.453], [9.864, 2.401, 6.196], [8.454, 1.836, 15.714], [4.021, 10.445, 8.393], [7.293, 3.114, 5.785], [2.915, 6.08, 5.26], [0.547, 2.072, 9.484], [3.371, 5.82, 8.415], [4.822, 3.277, 6.704], [7.117, 3.914, 8.814], [10.263, 2.894, 10.644], [1.555, 5.878, 6.149], [7.1, 4.992, 11.734], [3.652, 4.265, 8.833], [3.831, 10.454, 5.272], [1.917, 5.953, 7.73], [3.85, 1.557, 8.482], [6.113, 4.17, 6.231], [1.429, 8.672, 11.887], [6.588, 9.958, 10.026], [7.599, 7.352, 16.787], [5.099, 8.358, 11.557], [1.891, 1.73, 6.125], [5.171, 9.845, 7.411], [1.906, 1.534, 10.145], [8.015, 0.734, 6.942], [0.844, 2.901, 6.63], [6.66, 6.178, 16.159], [9.223, 9.119, 5.775], [2.683, 10.059, 7.557], [0.941, 3.118, 8.243], [10.38, 9.583, 9.315], [7.433, 8.745, 9.285], [2.395, 0.167, 6.07], [3.821, 5.408, 13.471], [9.258, 3.119, 13.153], [8.362, 2.306, 6.762], [1.007, 9.211, 10.391], [4.749, 7.971, 5.354], [0.517, 7.113, 5.892], [4.431, 6.442, 5.738], [8.954, 8.944, 9.809], [0.293, 8.938, 7.89], [0.663, 4.764, 12.32], [5.069, 9.499, 5.812], [5.99, 5.553, 17.597], [7.806, 3.274, 14.465], [1.207, 7.59, 16.66], [4.483, 9.443, 21.754], [5.6, 7.695, 22.043], [6.965, 0.692, 23.515], [1.157, 0.641, 15.237], [4.482, 5.949, 21.754], [5.598, 0.694, 22.04], [8.403, 4.435, 19.358], [6.613, 2.658, 17.675], [8.264, 9.438, 23.144], [4.483, 2.446, 21.752], [11.061, 7.721, 19.908], [9.733, 5.941, 21.755], [7.01, 2.438, 21.557], [9.408, 0.688, 23.565], [2.815, 8.261, 15.531], [6.894, 5.826, 19.473], [3.015, 9.442, 23.147], [10.058, 5.952, 19.433], [4.159, 4.196, 23.567], [7.463, 5.025, 15.399], [5.744, 4.081, 19.798], [9.408, 4.186, 23.564], [5.598, 4.197, 22.04], [9.413, 7.69, 23.571], [8.26, 2.437, 23.141], [7.47, 2.479, 19.416], [5.904, 0.819, 19.923], [4.151, 4.296, 15.845], [3.012, 2.444, 23.142], [2.936, 1.365, 11.744], [1.716, 4.194, 23.516], [9.735, 9.438, 21.754], [1.514, 9.564, 19.439], [8.421, 7.19, 19.394], [10.852, 7.69, 22.046], [10.848, 4.189, 22.041], [1.764, 9.433, 21.563], [8.263, 5.939, 23.144], [10.878, 0.687, 19.928], [4.457, 10.811, 18.648], [4.164, 7.696, 23.573], [4.781, 3.621, 17.615], [5.773, 7.578, 19.726], [5.319, 6.934, 15.648], [2.775, 0.877, 19.492], [7.011, 9.436, 21.559], [6.971, 7.69, 23.517], [6.534, 0.801, 16.181], [11.002, 4.2, 19.97], [6.966, 4.193, 23.515], [3.012, 5.945, 23.146], [1.393, 6.051, 15.217], [1.76, 2.438, 21.559], [10.801, 5.917, 17.637], [1.464, 2.463, 19.401], [7.011, 5.94, 21.558], [6.092, 2.323, 14.865], [1.761, 5.938, 21.561], [10.948, 2.498, 17.688], [3.177, 1.668, 13.982], [4.159, 0.696, 23.565], [9.732, 2.437, 21.751], [8.226, 9.838, 16.282], [1.721, 7.689, 23.522], [1.717, 0.694, 23.516], [5.919, 9.632, 17.813], [3.423, 6.2, 15.195], [1.342, 3.355, 15.059], [10.849, 0.688, 22.041], [5.361, 10.206, 15.13], [2.599, 5.304, 11.822], [4.516, 1.559, 17.155], [1.059, 2.068, 12.79], [2.973, 6.41, 17.316], [9.975, 7.87, 15.696], [3.443, 3.301, 11.822], [7.457, 9.345, 19.316], [4.681, 7.693, 17.768], [0.662, 9.392, 17.627], [4.86, 0.578, 11.909], [9.992, 0.742, 16.806], [9.729, 6.791, 13.564], [1.444, 4.311, 16.841], [3.398, 10.013, 14.496], [3.31, 9.068, 18.587], [4.612, 3.421, 13.708], [6.586, 3.809, 12.774], [7.965, 7.874, 14.242], [8.358, 0.815, 18.757]]}, "notes_on_the_results": {"known_limit": "Where our DFT code holds a lanthanide's 4f shell in the core, it uses pslibrary's PAW files with an added f projector. That projector was set by agreement with VASP, so a repeat in VASP isn't wholly independent. "}, "run_times": ["melt and quench of 2 cells with the learned potential PET-MAD, 64 runs (164 atoms): 2,062 to 6,628 s each on 4 vCPUs (AMD EPYC, Intel Xeon).", "r²SCAN relaxation in our DFT code, 128 runs (164 atoms): 166 to 1,168 s each on 16 vCPUs (AMD EPYC, Intel Xeon).", "HSE06 single point in our DFT code, 4 runs (164 atoms): 522 to 1,091 s each on 16 vCPUs (AMD EPYC, Intel Xeon)."]}